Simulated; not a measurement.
{"formula": "FrScCr2O8", "space_group": "P-3", "property": "orbital make-up of the electronic states", "method": {"name": "r²SCAN+U (U = 1 eV on Cr), with Löwdin's projections of the states", "program": "our DFT code", "known_error": "In our tests on eleven compounds of Cr to Ni, VASP's U, which acts on other orbitals than our DFT code's, gave the d states 1 to 9 points more of the valence edge, in one made the lowest empty state another band's, and moved the d states' centre up by up to 0.4 eV and the anion's p down by up to 0.6 in the five where those were compared, while another choice of orbitals often changes a share by 10 to 60% of itself."}, "notes": ["Our DFT code projects the states on free atoms' orbitals, made orthogonal by Löwdin's method, and our own script averages over energy, so counts and shares are approximate.", "A shell's centre is the mean energy of the middle 80% of its filled states, over all its element's atoms, and its marks are the means around their 10% and 90% points. Its count includes its share of the bonds, so a formally empty shell has one too.", "What a shell has below the lowest energy that is counted, as in the 2s bands of N, O and F, is left out, so its count can be short.", "Energies are from the valence-band top, and states are counted down to −12 eV. A shell may have gaps between its marks, so its centre is a mean and needn't be a level. Weight in a distant band can pull a mark far out, and the centre too.", "The U lowers the filled states of the shell that it acts on and raises the empty ones, so these figures depend on its size.", "The shares of the highest filled and the lowest empty state are means over any states that are degenerate with them. Those within 0.3 eV can differ, since a flatter band nearby can outweigh that state.", "The rest of the states lies in shells that aren't named, such as most elements' outer s, or in no orbital, as between the atoms. Most metals' empty p shells aren't projected on, so their neighbours' counts and shares take in part of that weight.", "The d shell of Sc is wide enough to take in part of the neighbours' states, so its weight in the filled states can be too high.", "The values leave out spin–orbit coupling.", "The remaining notes are on the crystal's structure and ground state.", "Nearly all the compounds of Fr from which the hull is built are copies of like elements' compounds, so a missing competing phase is likelier than usual.", "In our tests on oxides, the gap in r²SCAN with a U missed measured ones by 0.5 eV on average, and was about as often too wide as too narrow."], "structure": {"cell": {"a": 5.562, "c": 8.338}, "sites": [["Fr", "1a", 0, 0, 0], ["Sc", "1b", 0, 0, 0.5], ["Cr", "2d", "1/3", "2/3", 0.2883], ["O", "2d", "1/3", "2/3", 0.0964], ["O", "6g", 0.1329, 0.345, 0.3512]], "relaxed_in": "r²SCAN+U (U = 1 eV on Cr)", "starting_structure": "a guess, made by putting other elements into another crystal's structure, with its cell estimated from like compounds, by learned potentials and a fit to DFT's volumes"}, "values": {"filled_shells": {"Sc 3d": {"electrons_per_atom": 1.1, "centre_eV": -2.79, "lower_mark_eV": -4.1, "upper_mark_eV": -0.8}, "Cr 3d": {"electrons_per_atom": 3.9, "centre_eV": -3.56, "lower_mark_eV": -4.3, "upper_mark_eV": -2.7}, "O 2p": {"electrons_per_atom": 4.7, "centre_eV": -1.98, "lower_mark_eV": -4.0, "upper_mark_eV": -0.3}}, "shares_within_0.3_eV_of_the_valence_band_top_percent": {"O 2p": 98, "the rest": 1}, "shares_within_0.3_eV_of_the_conduction_band_bottom_percent": {"Cr 3d": 52, "O 2p": 31, "Sc 3d": 12, "the rest": 5}, "shares_of_the_highest_filled_state_percent": {"O 2p": 99, "the rest": 1}, "shares_of_the_lowest_empty_state_percent": {"Cr 3d": 54, "O 2p": 27, "Sc 3d": 15, "the rest": 4}}, "ground_state": {"method": "r²SCAN+U", "program": "our DFT code", "energy_above_hull_meV_per_atom": 0, "magnetic_order": "none"}, "run_times": {"this_property": ["Our DFT code, r²SCAN+U single point with density of states (12 atoms, 75 k-points, 1,008-point k-mesh for the density of states): 20 s on 16 vCPUs (Intel Xeon)."]}}